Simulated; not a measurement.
{"formula": "PrOI", "space_group": "P4/nmm", "property": "large polarons", "method": {"name": "r²SCAN+rVV10, by Fröhlich's model and Feynman's solution of it, from the band masses, the Born charges and the vibrations at Γ, with the response to a field in r²SCAN", "program": "our DFT code", "known_error": "In our tests on six simple semiconductors and halides, the electrons' coupling lay within 20% of the value that follows from measurements in five (listed by Devreese, arXiv:cond-mat/0004497) and was half of it in CuCl (whose measured phonon we took from memory), and holes, edges of d or f bands and compounds of Pb, Bi or Po weren't tested; none of those tests used our PAW files with 4f in the core."}, "notes": ["Spin–orbit coupling is left out. Where an edge is made of the levels of I, other than s levels, it can change that carrier's mass severalfold, and the other values change with the mass.", "With 4f held in the core, the band edges are those of the other electrons, and the real crystal may have a 4f level between them.", "Masses are in electron masses, at the polar phonons' energy from each band edge, and α is the Fröhlich coupling. The model leaves out short-range forces, which can trap a carrier whatever its α.", "Here k is in the reciprocal vectors of the cell that is given.", "The remaining notes are on the crystal's structure and ground state.", "Pr is calculated as trivalent, with its 4f electrons held in the core, so their moment and levels are left out. Its PAW file is pslibrary's, regenerated with an added f projector that was set by agreement with VASP.", "Pr's filled 4f level can really lie above the anions' bands, and narrow the gap greatly.", "The gap in r²SCAN+rVV10 is usually too narrow, unless a real 4f level lies inside it.", "With spin–orbit coupling a gap in r²SCAN+rVV10 is usually too narrow, so it needn't be nearer the real one than the gap without.", "The ground state's values with spin–orbit coupling are our DFT code's without it, plus the changes that VASP finds in r²SCAN, since our DFT code can't add it with our PAW files that hold 4f electrons in the core."], "caution": "The crystal's structure or ground state is in some doubt; see the notes after the results.", "values": {"electron_frohlich_coupling": 3.27, "electron_polaron_binding_meV": 117, "electron_polaron_mass_m_e": 2.7, "hole_frohlich_coupling": 3.01, "hole_polaron_binding_meV": 107, "hole_polaron_mass_m_e": null, "mean_longitudinal_polar_phonon_meV": 34}, "structure": {"origin_choice": 2, "cell": {"a": 4.107, "c": 9.202}, "sites": [["Pr", "2c", 0.25, 0.25, 0.1282], ["O", "2a", 0.75, 0.25, 0], ["I", "2c", 0.25, 0.25, 0.668]], "relaxed_in": "r²SCAN+rVV10", "starting_structure": "a measured one from the Crystallography Open Database"}, "ground_state": {"method": "r²SCAN+rVV10", "program": "our DFT code", "energy_above_hull_meV_per_atom": 0, "magnetic_order_without_4f_moments": "none"}, "notes_on_the_results": {"notes": ["ε∞ is 4.50 and ε₀ is 10.6, and 1/ε∞ − 1/ε₀, as a mean over directions, is 0.124. The longitudinal polar modes that screen most lie between 11 and 65 meV. One mean stands for them only roughly.", "Electrons, at a point near k = (0.37, 0.37, 0): the conductivity mass is 1.3, and α uses ⟨√m⟩² = 1.5. Summed over the polar modes, α is 3.27, and with a mean phonon of 34 meV the length √(ħ/2mω) is 8.6 Å. The polaron is bound by 117 meV, and its mass is 2.7. Another valley at Γ, 0.11 eV further from the gap, is left out.", "Holes, at Γ: the conductivity mass is 1.0, and α uses ⟨√m⟩² = 1.3, over 2 bands. Summed over the polar modes, α is 3.01, and with a mean phonon of 34 meV the length √(ħ/2mω) is 9.3 Å. The polaron is bound by 107 meV, and its mass is 2.2. With the band's anisotropy, the coupling adds to the polaron's mass, to first order, as α = 3.75 would in a round band. The bands' mixing, which is left out, would make the polaron heavier. By direction and band, the masses run from about 0.29 to 9.7 or more, so one mass stands for them only roughly. The conductivity mass and the polaron's mass are unsure, since they depend on how the band is interpolated and averaged between the calculated directions. The band is no ellipsoid, and by a rough estimate its warping could change the polaron's mass by over a fifth. So the polaron's mass counts as no value.", "Each band within 0.12 eV of an edge is calculated out to 0.4 Å⁻¹ from it, and interpolated smoothly between the calculated directions. The conductivity mass is from the carriers' mean squared speed in those bands, by Boltzmann's weights. Their kT is set to two fifths of the phonons' energy, so that a parabolic band's current would be carried at that energy.", "For the coupling and the range of masses, a band is taken as a parabola in each direction, which understates α and the polaron's mass where it flattens further out. Where it doesn't reach the phonons' energy, the parabola is fitted where it comes nearest to that, and is rough. In the coupling, a split-off band counts by its Boltzmann factor at 300 K, or is left out if it's over 0.04 eV away and flat in some direction. A polaron's mass is the conductivity mass times the factor that Feynman's whole solution gives for the ellipsoid that best fits its band.", "The remaining notes are on the crystal's structure and ground state.", "The ground state's band edges weren't searched for again with spin–orbit coupling, so its gap with that may be too wide."]}, "run_times": {"this_property": ["Our DFT code, r²SCAN+rVV10 finite-difference Γ-point phonons with their ground state (6 atoms, 64 k-points): 76 s on 16 vCPUs (AMD EPYC).", "Our DFT code, r²SCAN DFPT permittivity and Born charges with their ground state (6 atoms, 64 k-points, 64-point k-mesh for the field's response in a reduced basis, 384-point k-mesh for the sum of the electric susceptibility): 1.8 min on 4 vCPUs (AMD EPYC).", "Our DFT code, r²SCAN+rVV10 single point with band energies, 5 runs (6 atoms, 64 k-points): from 5 s (bands at 1 k-point) to 10 s (bands at 49 k-points) on 4 vCPUs (AMD EPYC), summing to 35 s.", "Together these used 30 vCPU-minutes."]}}